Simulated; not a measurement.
{"material": "amorphous SiO₂/largely crystalline HfO₂ with an oxide layer of 50% Nb and 50% Y", "family": "dipole layers between amorphous silica and largely crystalline hafnia", "design": {"dopant": "Nb", "codopant": "Y", "share": 50}, "added_cations_1e14_per_cm2": {"Nb": 3.63, "Y": 3.63}, "method": "Learned potentials made this structure. NEP89 quenched the two films, and PET-MAD relaxed them, and then, with every mass set to 25 u, melted the middle of the stack at 5000 K, held it at 3200 K for 4.5 ps, cooled it to 1400 K in 9 ps and then to 100 K, and relaxed it. r²SCAN at 500 eV (PAW, Γ point, dipole correction) then relaxed it for up to 12 steps, towards 0.12 eV/Å. Atoms tagged 0 stayed where the potentials put them, and those tagged 2 moved as one body. The undoped stacks' and crystalline oxides' values were calculated beforehand in the DFT code, with the same PAW files. A threshold shift is the vacuum step of a blank, which is the same stack with a layer of HfO₂, less this stack's.", "check_against_measurements": "This method missed its check: for six elements, differences between mean shifts were 0.32 V off, where 0.25 was allowed and predicting no change gives 0.44. That supports a large change's direction, and not its size. The other quantities are unchecked. No measured shift was compared for Nb. Measured with Y alone, in other stacks: −0.14 V for 0.1 nm of its oxide, and −0.22 V for 0.7 nm (Zheng et al., IEEE Transactions on Electron Devices, 2022).", "limits": "There is no silicon channel, gate metal or fixed charge, and the layer was put at the interface by hand. The potentials have no explicit long-range electrostatics. PET-MAD's energies favour large dipoles more than r²SCAN's do, so it probably exaggerates differences between layers. The slab's free faces can set its gap. The melt's height is fixed by an assumed volume for each oxide, which the added thickness mostly repeats.", "note": "This is one small glass. Its step scatters from glass to glass by 0.6 to 1.2 V, depending on the layer, so only the mean of many is a prediction. A state's shares are as the DFT code divides it among the atoms, and another division would give other shares.", "zero_of_the_shifts": "The blank only adds HfO₂ to HfO₂, which should shift nothing, yet its vacuum step lies 0.26 ± 0.05 V from that of the stack with no layer, for an unknown cause. So the zero of these shifts is unsure by about that much, and those from the blank were mostly more negative than the measured ones. This layer's mean shift is negative from the blank and positive from the stack with no layer, so the calculation doesn't show which way it moves a threshold.", "threshold_shift_of_all_cells_V": {"mean": -0.158, "standard_error": 0.061, "cells": 126, "mean_from_the_stack_with_no_layer": 0.104}, "r2SCAN": {"vacuum_step_hafnia_less_silica_eV": -1.35, "slab_gap_eV": 3.711, "highest_filled_state_shares": {"O": 0.95, "Si": 0.03, "Hf": 0.0, "Nb": 0.0, "Y": 0.01}, "lowest_empty_state_shares": {"O": 0.33, "Si": 0.0, "Hf": 0.09, "Nb": 0.56, "Y": 0.02}, "threshold_shift_V": 0.334, "largest_force_left_eV_per_angstrom": 0.118, "dopants": {"Nb": {"effective_coordination_number": 4.88, "oxygen_bond_angstrom": 1.94, "share_of_its_oxygens_on_Si": 0.14, "share_of_its_oxygens_on_Hf": 0.64}, "Y": {"effective_coordination_number": 4.95, "oxygen_bond_angstrom": 2.262, "share_of_its_oxygens_on_Si": 0.35, "share_of_its_oxygens_on_Hf": 0.4}}, "Si_O_Si_bridges": 44, "oxygens_on_one_Si": 8, "O_O_bonds": 0}, "structure_from_the_learned_potentials": {"cell_angstrom": [10.5, 10.5, 30.0], "elements": "O Si O O O Si Si Si Si O O Si O O O O Si O O O O O O Si O Si O O O O O Si O O O O Si O O Si O O Si O Si Si O O O Si Si Si Si O Si Si O Si O O O Si Si O O O O O O O O O O Hf O O O Hf Hf Hf O O O Hf O O O O Hf Hf Hf Hf O Hf Hf O O O O O Hf Hf O O O Hf Hf Hf O O O O O O O Hf O O O O O O O Hf O O Hf Hf Hf O O Hf O O O O Hf O O O O O O Hf O O O O Nb O O O O Nb O Nb O O O O O Nb Y O Y Y O Y", "tags": "100111011111110000011000110101110111101010111000010100011101000001110001222211122121211111112122112221212221222211121112211212122111221122112212111111111111111111111111", "positions_angstrom": [[8.558, 1.913, 12.1], [4.524, 10.298, 6.061], [1.972, 4.996, 6.607], [6.959, 10.377, 11.468], [4.633, 5.518, 10.663], [4.344, 2.646, 12.023], [3.104, 3.962, 7.177], [1.724, 7.785, 11.771], [6.122, 8.978, 11.441], [0.821, 8.239, 10.513], [8.554, 6.708, 20.388], [0.286, 9.656, 13.127], [3.506, 1.264, 12.176], [9.988, 3.914, 11.055], [4.598, 0.019, 7.699], [3.506, 0.895, 5.398], [0.924, 6.164, 7.072], [7.426, 4.479, 6.454], [9.435, 8.549, 8.771], [2.251, 6.26, 11.716], [6.916, 7.634, 11.756], [1.912, 10.171, 7.003], [0.801, 6.593, 8.641], [9.848, 1.529, 6.405], [2.945, 8.852, 11.806], [5.873, 3.06, 14.497], [3.828, 8.836, 5.837], [0.362, 9.845, 14.732], [4.62, 3.964, 6.51], [3.562, 4.042, 12.545], [5.156, 9.246, 12.74], [10.314, 7.468, 9.554], [3.237, 8.404, 8.355], [4.638, 2.928, 10.439], [5.902, 7.615, 14.724], [4.43, 6.64, 13.026], [2.738, 10.476, 11.522], [7.57, 10.186, 7.654], [7.728, 4.555, 11.371], [2.565, 8.672, 6.881], [9.302, 9.954, 12.565], [9.697, 3.078, 6.812], [8.82, 3.498, 12.152], [3.484, 8.621, 14.746], [4.661, 8.124, 13.78], [2.15, 1.126, 6.281], [9.974, 0.565, 7.718], [9.91, 5.659, 6.688], [6.497, 2.114, 7.041], [4.69, 4.316, 9.573], [7.138, 0.727, 6.471], [8.464, 0.388, 11.533], [8.919, 4.444, 7.16], [8.658, 4.427, 8.778], [4.135, 9.626, 8.984], [8.94, 4.913, 10.27], [5.302, 9.065, 9.98], [3.713, 5.602, 12.016], [6.092, 4.233, 8.656], [1.249, 0.129, 12.212], [2.488, 2.455, 7.177], [8.942, 10.105, 8.536], [6.124, 3.7, 7.113], [1.508, 7.546, 6.398], [8.492, 1.073, 5.626], [9.33, 6.465, 10.352], [8.967, 0.302, 9.997], [0.726, 8.084, 13.01], [3.309, 4.565, 8.642], [6.03, 0.002, 5.525], [0.724, 1.404, 5.548], [3.126, 0.052, 9.93], [3.587, 2.774, 22.784], [5.337, 3.891, 23.066], [0.09, 5.301, 22.584], [5.33, 5.262, 24.534], [3.489, 1.681, 18.853], [7.525, 1.063, 16.748], [7.035, 5.363, 20.507], [7.09, 1.308, 24.175], [7.088, 0.051, 22.593], [5.466, 1.439, 20.5], [1.836, 0.011, 24.547], [5.224, 2.889, 19.112], [7.084, 8.025, 22.776], [3.431, 7.015, 18.767], [1.831, 9.454, 20.88], [8.204, 7.072, 15.255], [1.758, 8.222, 19.214], [3.593, 0.344, 20.493], [10.488, 5.723, 20.469], [1.863, 2.99, 19.215], [3.575, 5.302, 22.584], [7.257, 0.395, 20.509], [8.841, 3.889, 23.068], [8.834, 5.264, 24.535], [1.863, 1.494, 20.735], [3.68, 4.237, 18.927], [8.842, 0.012, 24.545], [5.338, 0.012, 24.548], [5.335, 9.142, 23.075], [3.554, 5.58, 20.431], [3.584, 0.05, 22.592], [0.141, 9.742, 18.796], [0.09, 2.774, 22.786], [3.581, 6.553, 24.169], [1.838, 3.892, 23.072], [0.108, 0.443, 20.494], [0.089, 0.052, 22.587], [0.083, 8.026, 22.779], [5.341, 2.454, 24.595], [1.83, 7.705, 24.599], [8.86, 4.217, 20.889], [1.816, 6.715, 20.682], [5.174, 9.375, 20.946], [3.588, 1.305, 24.175], [1.951, 0.521, 16.65], [5.44, 6.622, 20.343], [5.262, 4.153, 20.967], [1.84, 2.454, 24.602], [5.335, 7.702, 24.597], [7.146, 7.245, 18.062], [5.682, 1.683, 17.506], [7.082, 6.555, 24.164], [9.569, 1.002, 16.301], [7.08, 5.3, 22.58], [5.301, 8.253, 19.143], [8.835, 9.142, 23.072], [0.089, 1.303, 24.175], [8.92, 9.46, 20.835], [6.616, 10.037, 15.943], [8.81, 8.33, 19.026], [7.091, 2.776, 22.781], [8.831, 7.704, 24.596], [0.023, 7.174, 18.998], [1.942, 4.187, 20.903], [1.833, 9.142, 23.072], [3.583, 8.025, 22.785], [5.054, 8.454, 17.114], [8.917, 1.587, 20.874], [1.834, 5.262, 24.546], [8.838, 2.455, 24.602], [7.183, 2.32, 15.194], [0.083, 6.556, 24.169], [4.407, 2.629, 15.246], [0.11, 1.876, 18.974], [6.103, 4.629, 14.441], [2.891, 5.351, 15.461], [7.154, 8.132, 16.303], [8.848, 3.366, 17.346], [6.97, 9.48, 19.114], [1.922, 3.27, 17.133], [8.814, 9.014, 17.058], [0.435, 10.053, 16.606], [5.659, 2.499, 12.955], [9.012, 3.018, 19.157], [0.127, 4.338, 19.067], [3.601, 9.596, 18.879], [8.92, 4.11, 13.619], [1.174, 3.117, 14.511], [7.903, 1.366, 18.743], [2.654, 3.55, 15.489], [7.203, 6.185, 13.446], [1.541, 8.4, 17.081], [3.278, 7.248, 16.408], [9.661, 3.048, 15.376], [7.03, 3.933, 19.093], [4.184, 0.176, 16.925]]}, "structure_after_r2SCAN": {"cell_angstrom": [10.5, 10.5, 30.0], "elements": "O Si O O O Si Si Si Si O O Si O O O O Si O O O O O O Si O Si O O O O O Si O O O O Si O O Si O O Si O Si Si O O O Si Si Si Si O Si Si O Si O O O Si Si O O O O O O O O O O Hf O O O Hf Hf Hf O O O Hf O O O O Hf Hf Hf Hf O Hf Hf O O O O O Hf Hf O O O Hf Hf Hf O O O O O O O Hf O O O O O O O Hf O O Hf Hf Hf O O Hf O O O O Hf O O O O O O Hf O O O O Nb O O O O Nb O Nb O O O O O Nb Y O Y Y O Y", "tags": "100111011111110000011000110101110111101010111000010100011101000001110001222211122121211111112122112221212221222211121112211212122111221122112212111111111111111111111111", "positions_angstrom": [[8.54, 1.961, 12.077], [4.524, 10.298, 6.061], [1.972, 4.996, 6.607], [6.921, 10.464, 11.361], [4.626, 5.554, 10.628], [4.3, 2.69, 11.984], [3.104, 3.962, 7.177], [1.707, 7.835, 11.753], [6.135, 9.039, 11.383], [0.828, 8.276, 10.481], [8.505, 7.095, 20.19], [0.227, 9.726, 13.024], [3.426, 1.33, 12.148], [9.998, 3.936, 11.051], [4.598, 0.019, 7.699], [3.506, 0.895, 5.398], [0.924, 6.164, 7.072], [7.426, 4.479, 6.454], [9.435, 8.549, 8.771], [2.217, 6.305, 11.683], [6.945, 7.714, 11.742], [1.912, 10.171, 7.003], [0.801, 6.593, 8.641], [9.848, 1.529, 6.405], [2.914, 8.918, 11.817], [5.858, 3.12, 14.415], [3.828, 8.836, 5.837], [0.329, 10.042, 14.594], [4.62, 3.964, 6.51], [3.562, 4.108, 12.514], [5.161, 9.348, 12.659], [10.321, 7.477, 9.548], [3.237, 8.404, 8.355], [4.606, 2.952, 10.41], [5.852, 7.669, 14.614], [4.376, 6.75, 12.936], [2.692, 10.534, 11.474], [7.57, 10.186, 7.654], [7.739, 4.59, 11.372], [2.565, 8.672, 6.881], [9.224, 9.973, 12.507], [9.697, 3.078, 6.812], [8.834, 3.538, 12.156], [3.511, 8.813, 14.654], [4.635, 8.222, 13.669], [2.15, 1.126, 6.281], [9.974, 0.565, 7.718], [9.91, 5.659, 6.688], [6.497, 2.114, 7.041], [4.689, 4.336, 9.554], [7.138, 0.727, 6.471], [8.428, 0.452, 11.484], [8.919, 4.444, 7.16], [8.658, 4.427, 8.778], [4.135, 9.626, 8.984], [8.948, 4.925, 10.264], [5.306, 9.045, 9.942], [3.691, 5.661, 11.964], [6.092, 4.233, 8.656], [1.166, 0.177, 12.067], [2.488, 2.455, 7.177], [8.942, 10.105, 8.536], [6.124, 3.7, 7.113], [1.508, 7.546, 6.398], [8.492, 1.073, 5.626], [9.344, 6.477, 10.354], [8.983, 0.335, 9.975], [0.689, 8.152, 12.975], [3.309, 4.565, 8.642], [6.03, 0.002, 5.525], [0.724, 1.404, 5.548], [3.133, 0.071, 9.905], [3.526, 3.175, 22.505], [5.276, 4.292, 22.786], [0.029, 5.702, 22.304], [5.269, 5.663, 24.255], [3.399, 2.086, 18.612], [7.526, 1.063, 16.57], [6.959, 5.741, 20.208], [7.029, 1.709, 23.896], [7.027, 0.452, 22.314], [5.411, 1.827, 20.22], [1.775, 0.413, 24.268], [5.16, 3.188, 18.766], [7.023, 8.426, 22.497], [3.373, 7.355, 18.575], [1.777, 9.847, 20.611], [8.172, 7.228, 15.183], [1.72, 8.58, 19.0], [3.528, 0.731, 20.196], [10.418, 6.124, 20.22], [1.786, 3.36, 18.945], [3.514, 5.703, 22.304], [7.198, 0.798, 20.233], [8.78, 4.291, 22.789], [8.773, 5.665, 24.256], [1.784, 1.876, 20.469], [3.623, 4.607, 18.567], [8.781, 0.413, 24.266], [5.276, 0.414, 24.269], [5.274, 9.544, 22.796], [3.503, 5.902, 20.153], [3.523, 0.451, 22.312], [0.114, 10.12, 18.508], [0.028, 3.176, 22.507], [3.52, 6.954, 23.89], [1.777, 4.293, 22.793], [0.032, 0.848, 20.226], [0.028, 0.453, 22.308], [0.022, 8.427, 22.5], [5.28, 2.856, 24.316], [1.769, 8.106, 24.319], [8.775, 4.607, 20.607], [1.749, 7.086, 20.441], [5.118, 9.782, 20.685], [3.528, 1.706, 23.896], [2.011, 0.878, 16.323], [5.367, 7.006, 20.159], [5.186, 4.523, 20.657], [1.779, 2.855, 24.323], [5.274, 8.103, 24.318], [7.114, 7.509, 17.966], [5.665, 1.747, 17.339], [7.021, 6.956, 23.885], [9.609, 1.285, 16.168], [7.019, 5.702, 22.3], [5.243, 8.613, 18.956], [8.774, 9.544, 22.792], [0.028, 1.704, 23.896], [8.856, 9.848, 20.549], [6.426, 10.177, 15.649], [8.735, 8.676, 18.815], [7.03, 3.177, 22.502], [8.77, 8.106, 24.317], [-0.043, 7.568, 18.743], [1.922, 4.548, 20.628], [1.772, 9.544, 22.793], [3.522, 8.426, 22.506], [5.026, 8.582, 16.922], [8.845, 1.971, 20.655], [1.773, 5.664, 24.266], [8.778, 2.856, 24.323], [7.137, 2.373, 15.107], [0.022, 6.958, 23.89], [4.375, 2.711, 15.166], [0.039, 2.262, 18.72], [6.065, 4.693, 14.333], [2.959, 5.509, 15.247], [7.054, 8.311, 16.138], [8.849, 3.877, 17.127], [6.89, 9.873, 18.822], [1.576, 3.587, 16.804], [8.601, 9.423, 16.836], [0.519, 10.392, 16.43], [5.622, 2.522, 12.895], [8.942, 3.433, 18.886], [0.085, 4.732, 18.849], [3.572, 9.949, 18.596], [8.957, 4.175, 13.612], [1.299, 3.309, 14.179], [7.925, 1.721, 18.478], [2.652, 3.718, 15.288], [7.223, 6.237, 13.398], [1.57, 8.725, 16.871], [3.225, 7.394, 16.278], [9.916, 3.301, 15.377], [6.954, 4.27, 18.817], [4.25, 0.295, 16.464]]}, "run_times": ["melt and quench of 2 cells with the learned potential PET-MAD, 64 runs (168 atoms): 2,430 to 6,181 s each on 4 vCPUs (AMD EPYC, Intel Xeon).", "r²SCAN relaxation, 128 runs (168 atoms): 105 to 1,023 s each on 16 vCPUs (AMD EPYC, Intel Xeon).", "HSE06 single point, 4 runs (168 atoms): 433 to 1,474 s each on 16 vCPUs (AMD EPYC, Intel Xeon)."]}